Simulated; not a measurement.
{"series": "Ti on Sn in Zn₂SnO₄", "what_changes": "the dopant's concentration, and with it the shape of its ordered array", "about": "These values are gathered from the members' own records, and the series may have further members that aren't given here. A pair of members is compared in the methods that have both. The methods disagree on it if two put it in opposite orders, each by more than any stated margin, and it's otherwise too close to tell if one is within that margin. Signs are counted likewise. A percentage is null where the mean size is within the margin. Agreement between methods doesn't show that they're right.", "quantities": [{"quantity": "free electrons for each dopant, with holes negative", "methods_and_checks": ["Plane-wave PAW calculations in VASP 6.6.1 (our patched build) of ordered supercells with the undoped lattice, on r²SCAN's structures (with rVV10 in a layered host), with no spin–orbit coupling. Our own script unfolds their bands onto the host's."], "members": [{"member": "6.25% of the Sn sites (7.7×10²⁰ cm⁻³)", "r²SCAN": 0.0, "TASK": 0.0, "LAK": 0.0}, {"member": "12.5% of the Sn sites (1.5×10²¹ cm⁻³)", "note": "In HSE06, r²SCAN, TASK and LAK other states lie between the host's edges, so the cell's own gap is narrower.", "HSE06": 0.0, "r²SCAN": 0.0, "TASK": 0.0, "LAK": 0.0}, {"member": "25% of the Sn sites (3.1×10²¹ cm⁻³)", "note": "In HSE06 other states lie between the host's edges, so the cell's own gap is narrower.", "HSE06": 0.0, "r²SCAN": 0.0, "TASK": 0.0, "LAK": 0.0}], "agreement": {"margin": 0.15, "all methods": {"on_each_member's_sign": {"agree": 0, "disagree": 0, "too_close_to_tell": 3}, "on_each_pair's_order": {"agree": 0, "disagree": 0, "too_close_to_tell": 3}}, "TASK against r²SCAN": {"on_each_member's_sign": {"agree": 0, "disagree": 0, "too_close_to_tell": 3}, "on_each_pair's_order": {"agree": 0, "disagree": 0, "too_close_to_tell": 3}, "mean_difference": 0.0, "mean_absolute_difference_as_percent_of_the_mean_size": null, "mean_absolute_difference_in_changes_between_members_as_percent_of_their_mean_size": null}, "LAK against r²SCAN": {"on_each_member's_sign": {"agree": 0, "disagree": 0, "too_close_to_tell": 3}, "on_each_pair's_order": {"agree": 0, "disagree": 0, "too_close_to_tell": 3}, "mean_difference": 0.0, "mean_absolute_difference_as_percent_of_the_mean_size": null, "mean_absolute_difference_in_changes_between_members_as_percent_of_their_mean_size": null}, "HSE06 against r²SCAN": {"on_each_member's_sign": {"agree": 0, "disagree": 0, "too_close_to_tell": 2}, "on_each_pair's_order": {"agree": 0, "disagree": 0, "too_close_to_tell": 1}, "mean_difference": 0.0, "mean_absolute_difference_as_percent_of_the_mean_size": null, "mean_absolute_difference_in_changes_between_members_as_percent_of_their_mean_size": null}}}, {"quantity": "the gap between the cell's own filled and empty bands, at the undoped lattice, in eV", "methods_and_checks": ["Plane-wave PAW calculations in VASP 6.6.1 (our patched build) of ordered supercells with the undoped lattice, on r²SCAN's structures (with rVV10 in a layered host), with no spin–orbit coupling. Our own script unfolds their bands onto the host's. It's over the k-points that were run, and counts the dopant's own bands. It's negative where they overlap, and isn't given where the carriers are clearly free or a band is partly filled."], "members": [{"member": "6.25% of the Sn sites (7.7×10²⁰ cm⁻³)", "r²SCAN": 2.048, "TASK": 2.939, "LAK": 2.304}, {"member": "12.5% of the Sn sites (1.5×10²¹ cm⁻³)", "note": "In HSE06, r²SCAN, TASK and LAK other states lie between the host's edges, so the cell's own gap is narrower.", "HSE06": 3.313, "r²SCAN": 2.113, "TASK": 3.001, "LAK": 2.363}, {"member": "25% of the Sn sites (3.1×10²¹ cm⁻³)", "note": "In HSE06 other states lie between the host's edges, so the cell's own gap is narrower.", "HSE06": 3.484, "r²SCAN": 2.299, "TASK": 3.204, "LAK": 2.549}], "agreement": {"margin": 0.01, "all methods": {"on_each_member's_sign": {"agree": 3, "disagree": 0}, "on_each_pair's_order": {"agree": 3, "disagree": 0}}, "TASK against r²SCAN": {"on_each_member's_sign": {"agree": 3, "disagree": 0}, "on_each_pair's_order": {"agree": 3, "disagree": 0}, "mean_difference": 0.895, "mean_absolute_difference_as_percent_of_the_mean_size": 41.5, "mean_absolute_difference_in_changes_between_members_as_percent_of_their_mean_size": 6.8}, "LAK against r²SCAN": {"on_each_member's_sign": {"agree": 3, "disagree": 0}, "on_each_pair's_order": {"agree": 3, "disagree": 0}, "mean_difference": 0.252, "mean_absolute_difference_as_percent_of_the_mean_size": 11.7, "mean_absolute_difference_in_changes_between_members_as_percent_of_their_mean_size": 2.4}, "HSE06 against r²SCAN": {"on_each_member's_sign": {"agree": 2, "disagree": 0}, "on_each_pair's_order": {"agree": 1, "disagree": 0}, "mean_difference": 1.19, "mean_absolute_difference_as_percent_of_the_mean_size": 54.1, "mean_absolute_difference_in_changes_between_members_as_percent_of_their_mean_size": 8.1}}}, {"quantity": "the change in the gap between the host's band edges, at the undoped lattice, in eV", "methods_and_checks": ["Plane-wave PAW calculations in VASP 6.6.1 (our patched build) of ordered supercells with the undoped lattice, on r²SCAN's structures (with rVV10 in a layered host), with no spin–orbit coupling. Our own script unfolds their bands onto the host's. None of these functionals has the carriers' dynamical screening, which narrows a real doped crystal's gap, and only the hybrid has part of their exchange. The gap's narrowing by carriers missed our check: for Si in β-Ga₂O₃ and Zn in GaAs, HSE06 gave only about 12% of that inferred from measurements, and the meta-GGAs about 5%. It missed our check on the differences between one host's dopants. The array's shape matters. For 147 dopants in two shapes of cell, scaled to one concentration, r²SCAN's change of gap differed by a median of 0.012 eV (28% of it), and for one in ten by over 0.04 eV, or more than its own size. The edges are the host's own, at 0.56 of the way from Γ to Z and at Γ, and each is the mean of any states that the dopant splits, at one k-point of the cell. Its own states, a split-off one or another valley may lie further into the gap."], "members": [{"member": "6.25% of the Sn sites (7.7×10²⁰ cm⁻³)", "r²SCAN": 0.083, "TASK": 0.084, "LAK": 0.079}, {"member": "12.5% of the Sn sites (1.5×10²¹ cm⁻³)", "note": "In HSE06, r²SCAN, TASK and LAK other states lie between the host's edges, so the cell's own gap is narrower.", "HSE06": 0.159, "r²SCAN": 0.169, "TASK": 0.172, "LAK": 0.161}, {"member": "25% of the Sn sites (3.1×10²¹ cm⁻³)", "note": "In HSE06 other states lie between the host's edges, so the cell's own gap is narrower.", "HSE06": 0.311, "r²SCAN": 0.331, "TASK": 0.34, "LAK": 0.317}], "agreement": {"margin": 0.01, "all methods": {"on_each_member's_sign": {"agree": 3, "disagree": 0}, "on_each_pair's_order": {"agree": 3, "disagree": 0}}, "TASK against r²SCAN": {"on_each_member's_sign": {"agree": 3, "disagree": 0}, "on_each_pair's_order": {"agree": 3, "disagree": 0}, "mean_difference": 0.00433, "mean_absolute_difference_as_percent_of_the_mean_size": 2.2, "mean_absolute_difference_in_changes_between_members_as_percent_of_their_mean_size": 3.2}, "LAK against r²SCAN": {"on_each_member's_sign": {"agree": 3, "disagree": 0}, "on_each_pair's_order": {"agree": 3, "disagree": 0}, "mean_difference": -0.00867, "mean_absolute_difference_as_percent_of_the_mean_size": 4.5, "mean_absolute_difference_in_changes_between_members_as_percent_of_their_mean_size": 4.0}, "HSE06 against r²SCAN": {"on_each_member's_sign": {"agree": 2, "disagree": 0}, "on_each_pair's_order": {"agree": 1, "disagree": 0}, "mean_difference": -0.015, "mean_absolute_difference_as_percent_of_the_mean_size": 6.0, "mean_absolute_difference_in_changes_between_members_as_percent_of_their_mean_size": 6.2}}}, {"quantity": "the change in the gap once the lattice is free, in eV", "methods_and_checks": ["Plane-wave PAW calculations in VASP 6.6.1 (our patched build) of ordered supercells with the undoped lattice, on r²SCAN's structures (with rVV10 in a layered host), with no spin–orbit coupling. Our own script unfolds their bands onto the host's. None of these functionals has the carriers' dynamical screening, which narrows a real doped crystal's gap, and only the hybrid has part of their exchange. The gap's narrowing by carriers missed our check: for Si in β-Ga₂O₃ and Zn in GaAs, HSE06 gave only about 12% of that inferred from measurements, and the meta-GGAs about 5%. It missed our check on the differences between one host's dopants. The array's shape matters. For 147 dopants in two shapes of cell, scaled to one concentration, r²SCAN's change of gap differed by a median of 0.012 eV (28% of it), and for one in ten by over 0.04 eV, or more than its own size. The edges are the host's own, at 0.56 of the way from Γ to Z and at Γ, and each is the mean of any states that the dopant splits, at one k-point of the cell. Its own states, a split-off one or another valley may lie further into the gap. To that is added the undoped host's change of gap, in r²SCAN, under the strain that would free the doped cell."], "members": [{"member": "6.25% of the Sn sites (7.7×10²⁰ cm⁻³)", "r²SCAN": 0.101, "TASK": 0.102, "LAK": 0.096}, {"member": "12.5% of the Sn sites (1.5×10²¹ cm⁻³)", "note": "In HSE06, r²SCAN, TASK and LAK other states lie between the host's edges, so the cell's own gap is narrower.", "HSE06": 0.194, "r²SCAN": 0.204, "TASK": 0.206, "LAK": 0.196}, {"member": "25% of the Sn sites (3.1×10²¹ cm⁻³)", "note": "In HSE06 other states lie between the host's edges, so the cell's own gap is narrower.", "HSE06": 0.38, "r²SCAN": 0.4, "TASK": 0.409, "LAK": 0.386}], "agreement": {"margin": 0.01, "all methods": {"on_each_member's_sign": {"agree": 3, "disagree": 0}, "on_each_pair's_order": {"agree": 3, "disagree": 0}}, "TASK against r²SCAN": {"on_each_member's_sign": {"agree": 3, "disagree": 0}, "on_each_pair's_order": {"agree": 3, "disagree": 0}, "mean_difference": 0.004, "mean_absolute_difference_as_percent_of_the_mean_size": 1.7, "mean_absolute_difference_in_changes_between_members_as_percent_of_their_mean_size": 2.7}, "LAK against r²SCAN": {"on_each_member's_sign": {"agree": 3, "disagree": 0}, "on_each_pair's_order": {"agree": 3, "disagree": 0}, "mean_difference": -0.009, "mean_absolute_difference_as_percent_of_the_mean_size": 3.8, "mean_absolute_difference_in_changes_between_members_as_percent_of_their_mean_size": 3.0}, "HSE06 against r²SCAN": {"on_each_member's_sign": {"agree": 2, "disagree": 0}, "on_each_pair's_order": {"agree": 1, "disagree": 0}, "mean_difference": -0.015, "mean_absolute_difference_as_percent_of_the_mean_size": 5.0, "mean_absolute_difference_in_changes_between_members_as_percent_of_their_mean_size": 5.1}}}, {"quantity": "the lattice's mean linear strain over the dopants' density, in Å³", "methods_and_checks": ["r²SCAN in VASP 6.6.1 (our patched build): the stress of an ordered supercell, relaxed at the undoped lattice, over the host's stiffness. Against measured lattices, for 17 dopants in Si, Ge, diamond, GaAs, GaSb and two oxides, the median error in the strain over the dopants' density was 0.25 Å³, or 9%, with every sign right, which passed our check. In those oxides, Nb's in SrTiO₃ was 1% too large, and Sn's in In₂O₃ 37% too small. It has no layered host."], "members": [{"member": "6.25% of the Sn sites (7.7×10²⁰ cm⁻³)", "r²SCAN": -1.75}, {"member": "12.5% of the Sn sites (1.5×10²¹ cm⁻³)", "note": "In HSE06, r²SCAN, TASK and LAK other states lie between the host's edges, so the cell's own gap is narrower.", "r²SCAN": -1.73}, {"member": "25% of the Sn sites (3.1×10²¹ cm⁻³)", "note": "In HSE06 other states lie between the host's edges, so the cell's own gap is narrower.", "r²SCAN": -1.69}]}]}